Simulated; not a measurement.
{"formula": "Nb2FeRuSb2", "space_group": "Pm", "property": "Mössbauer parameters", "of": {"nucleus": "57Fe"}, "method": {"name": "r²SCAN", "program": "dft", "known_error": "In our tests its isomer shifts missed 37 measured ones by 0.07 mm/s on average, and its splittings were typically a quarter off, but far more in FeSi, FeP and FeSe and where d orbitals are nearly degenerate."}, "notes": ["The parameters are for atoms at rest. Velocities are for the γ ray of 14.41 keV. The splitting has the sign of eQVzz, for the excited level's tabulated quadrupole moment Q of +160 mb (Stone, IAEA, INDC(NDS)-0833, 2021). A site's number counts its element's sites in the structure's order.", "The isomer shift is against α-iron, at room temperature, from the density at the nucleus by a straight line that is fitted to the measured shifts of 37 sites.", "Spin–orbit coupling is left out, which can move the gradients at and beside Sb. In our tests it moved some heavy elements' by next to nothing, and Bi's in Bi₂Se₃ by over half.", "The remaining notes are on the crystal's structure and ground state.", "r²SCAN puts the magnetic metals Cr, Fe and Co too low in energy beside many of their compounds, so one that has been made can seem unstable, most of all where that element is among its competing phases."], "caution": "The crystal's structure or ground state is in some doubt; see the notes after the results.", "structure": {"cell": {"a": 7.414, "b": 4.271, "c": 14.187, "beta": 99.87}, "sites": [["Nb", "1a", 0, 0, 0], ["Nb", "1a", 0.2429, 0, 0.7509], ["Nb", "1a", 0.4916, 0, 0.5025], ["Nb", "1a", 0.7459, 0, 0.2431], ["Nb", "1b", 0.0042, 0.5, 0.5035], ["Nb", "1b", 0.2452, 0.5, 0.2435], ["Nb", "1b", 0.4999, 0.5, 0.0033], ["Nb", "1b", 0.757, 0.5, 0.7548], ["Fe", "1a", 0.1857, 0, 0.5649], ["Fe", "1a", 0.6863, 0, 0.0624], ["Fe", "1a", 0.9395, 0, 0.8155], ["Fe", "1b", 0.1859, 0.5, 0.061], ["Ru", "1a", 0.4324, 0, 0.3092], ["Ru", "1b", 0.4364, 0.5, 0.8149], ["Ru", "1b", 0.6864, 0.5, 0.5661], ["Ru", "1b", 0.9355, 0.5, 0.3096], ["Sb", "1a", 0.1233, 0, 0.3799], ["Sb", "1a", 0.3708, 0, 0.1189], ["Sb", "1a", 0.6331, 0, 0.879], ["Sb", "1a", 0.8816, 0, 0.6299], ["Sb", "1b", 0.1191, 0.5, 0.878], ["Sb", "1b", 0.3658, 0.5, 0.6254], ["Sb", "1b", 0.6234, 0.5, 0.3759], ["Sb", "1b", 0.8724, 0.5, 0.1187]], "relaxed_in": "r²SCAN", "starting_structure": "a calculated one from the Open Quantum Materials Database"}, "values": {"sites": {"Fe1": {"isomer_shift_mm_per_s": 0.06, "quadrupole_splitting_mm_per_s": -0.05, "Vzz_1e21_V_per_m2": -0.28, "asymmetry": 0.12, "Vzz_axis": "at 14° to its shortest bond (to Nb)"}, "Fe2": {"isomer_shift_mm_per_s": 0.06, "quadrupole_splitting_mm_per_s": -0.19, "Vzz_1e21_V_per_m2": -1.14, "asymmetry": 0.24, "Vzz_axis": "along its bonds to Nb and Sb"}, "Fe3": {"isomer_shift_mm_per_s": 0.06, "quadrupole_splitting_mm_per_s": -0.03, "Vzz_1e21_V_per_m2": -0.179, "asymmetry": 0.13, "Vzz_axis": "along its bonds to Nb and Sb"}, "Fe4": {"isomer_shift_mm_per_s": 0.06, "quadrupole_splitting_mm_per_s": -0.18, "Vzz_1e21_V_per_m2": -1.07, "asymmetry": 0.08, "Vzz_axis": "along its bonds to Nb and Sb"}}, "mean_isomer_shift_mm_per_s": 0.06}, "ground_state": {"method": "r²SCAN", "program": "dft", "energy_above_hull_meV_per_atom": 15, "magnetic_order": "none"}, "notes_on_the_results": {"notes": ["By Löwdin's projections, Fe1's d orbitals hold 7.12 electrons, and dxy + dx²−y² − (dxz + dyz)/2 − dz² is −0.01, with z along the axis of Vzz; Fe2's d orbitals hold 7.12 electrons, and dxy + dx²−y² − (dxz + dyz)/2 − dz² is −0.04, with z along the axis of Vzz; Fe4's d orbitals hold 7.13 electrons, and dxy + dx²−y² − (dxz + dyz)/2 − dz² is −0.04, with z along the axis of Vzz. These counts move charge from anions to cations, so they compare only between sites with like neighbours, and to about 0.03 electron. A positive imbalance makes Vzz more positive, but uneven p orbitals, which aren't counted, often outweigh it.", "The remaining notes are on the crystal's structure and ground state.", "Without spin–orbit coupling, a narrow gap in r²SCAN of a compound of Sb, Te, Hg or Tl can be too wide as well as too narrow."]}, "run_times": {"this_property": ["r²SCAN single point with electric field gradients (24 atoms, 100 k-points): 57 s on 16 vCPUs (AMD EPYC).", "r²SCAN single point (24 atoms, 100 k-points): 69 s on 16 vCPUs (AMD EPYC).", "Together these used 34 vCPU-minutes."]}}